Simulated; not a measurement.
{"material": "amorphous Si₈₅P₁₅ oxide", "family": "silicate glasses and oxynitrides", "design": {"base": "Si", "second": "P", "second_percent": 15, "third": null, "third_percent": 0, "fourth": null, "fourth_percent": 0, "nitrogen": 0}, "nominal_atomic_percent": {"O": 67.48, "P": 4.88, "Si": 27.64}, "method": "One cell of this glass, which learned potentials quenched from the melt and DFT then relaxed. One cell's values scatter about the glass's. Springs kept the hot anions from pairing. So fast a quench leaves more disorder than a real glass has, and the composition may really crystallise or unmix. VASP then calculated the cells in r²SCAN+rVV10 at one k-point, without spin. A cell counts as relaxed if no force is over 0.15 eV/Å. A learned potential proposes how the ions follow a strain or a field, and directions in which it slides are pinned. That can leave one cell's modulus a fifth too high. The moduli are Voigt's averages, an upper bound. Neighbours are counted within 1.32 times the cation's usual distance to its three nearest anions, and their means are over the cations. The mean bond length averages each kind of bond's median. The formation energy is from the elements' crystals and molecules, whose runs had their own cutoff and k-meshes, with no correction. The electrons' responses are plain r²SCAN's. The spectrum is of independent electrons on a finer mesh, with the empty bands raised by HSE06's shift. Tauc's line is fitted where α is 30,000 to 200,000 per cm, and no gap is given where it ends well below the cells' lowest transitions. The index is at 633 nm, from ε∞ in a finite field, with that spectrum's dispersion.", "check_against_measurements": {"summary": "Against measurements on dense films and bulk glasses of oxides and oxynitrides, this method's mean error, and its root-mean-square error in a change, were: density 1% low and 5% (45 cases); Young's modulus 18% low and 21% (29 cases); index 1% high and 3% (34 cases); dielectric constant κ 3% low and 37% (76 cases); Tauc gap 13% low and 23% (31 cases, and 1 with no value). Over amorphous materials of all sorts, they were 1% high and 2% for 50 bond lengths, and 1% high and 13% for 53 coordination numbers. No formation energy or thermal conductivity was compared.", "properties": {"density": {"bar": "met", "least_change_taken_as_resolved": "12%"}, "Young's modulus": {"bar": "missed, with an error in a change of 21% (23% among films), against a bar of 11% and 64% for predicting no change", "least_change_taken_as_resolved": "26%"}, "refractive index": {"bar": "missed, with an error in a change of 4.1% among films, against a bar of 3.5% and 19% for predicting no change", "least_change_taken_as_resolved": "7%"}, "dielectric constant κ": {"bar": "missed, with an error in a change of 37% (45% among films), against a bar of 15% and 90% for predicting no change", "least_change_taken_as_resolved": "57%"}, "Tauc gap": {"bar": "missed, with an error in a change of 23%, against a bar of 9% and 39% for predicting no change", "least_change_taken_as_resolved": "26%"}, "mean bond length": {"bar": "missed, with an error in a change of 2.7% among films, against a bar of 2% and 22% for predicting no change", "least_change_taken_as_resolved": "4%"}, "mean coordination number": {"bar": "missed, with an error in a change of 13% (15% among films), against a bar of 10% and 69% for predicting no change", "least_change_taken_as_resolved": "17%"}}}, "atoms_in_the_cell": {"O": 66, "P": 4, "Si": 28}, "density_g_per_cm3": 2.335, "youngs_modulus_gpa": 75.364, "mean_coordination": 4.031, "mean_bond_length_angstrom": 1.61, "formation_energy_ev_per_atom": -2.893, "static_dielectric_constant": 4.075, "refractive_index": 1.485, "tauc_gap_ev": 8.129, "bulk_modulus_gpa": 41.102, "shear_modulus_gpa": 31.549, "electronic_dielectric_constant": 2.184, "hse06_gap_between_levels_at_gamma_ev": 6.504, "failures": [], "structure_from_the_learned_potential": {"cubic_cell_side_angstrom": 11.176, "positions_angstrom": {"O": [[5.956, 10.585, 4.75], [7.915, 10.391, 10.613], [3.844, 6.889, 2.118], [5.575, 8.482, 3.14], [8.134, 1.573, 2.413], [0.983, 7.105, 4.257], [3.47, 10.807, 2.087], [3.213, 3.79, 7.345], [5.94, 1.273, 6.702], [3.774, 7.576, 9.766], [7.427, 6.756, 9.84], [5.909, 6.914, 7.693], [1.579, 9.059, 2.777], [6.982, 4.678, 8.39], [8.101, 5.456, 0.872], [6.907, 3.752, 10.959], [2.49, 5.865, 0.036], [3.818, 6.338, 6.556], [5.026, 3.058, 9.45], [1.796, 0.25, 4.076], [0.823, 0.11, 8.967], [8.116, 8.079, 0.708], [9.272, 11.075, 4.178], [10.709, 0.146, 6.268], [5.719, 0.544, 9.946], [6.293, 6.359, 2.088], [0.045, 3.881, 3.23], [4.874, 4.869, 0.764], [6.005, 5.821, 5.349], [9.97, 6.752, 10.563], [6.469, 2.034, 4.293], [10.297, 9.332, 11.076], [10.568, 0.89, 1.987], [10.625, 2.753, 5.599], [10.258, 5.34, 5.096], [4.08, 1.19, 4.891], [1.128, 7.832, 10.024], [10.353, 1.924, 8.193], [10.082, 8.554, 8.641], [8.494, 1.508, 6.476], [1.412, 2.599, 8.834], [7.409, 10.866, 8.121], [0.036, 9.338, 4.621], [2.0, 1.668, 6.378], [1.502, 5.32, 6.094], [10.465, 7.968, 2.562], [9.17, 9.139, 6.191], [3.548, 9.528, 4.398], [3.563, 9.929, 10.809], [8.672, 3.544, 4.037], [1.352, 2.523, 1.456], [6.641, 3.775, 2.374], [3.623, 1.36, 11.116], [3.602, 1.278, 8.425], [1.434, 0.061, 0.594], [5.261, 8.225, 5.785], [10.985, 7.284, 6.622], [10.991, 1.801, 10.608], [2.536, 4.665, 2.292], [2.184, 5.888, 8.579], [7.424, 2.238, 8.765], [8.498, 6.805, 7.42], [5.313, 8.268, 0.699], [2.258, 2.81, 4.003], [8.687, 10.252, 1.871], [5.8, 9.21, 9.51]], "P": [[0.367, 8.327, 3.469], [5.314, 6.722, 6.262], [5.294, 7.458, 2.022], [0.336, 1.472, 9.154]], "Si": [[5.641, 0.979, 5.142], [6.571, 4.759, 1.092], [7.474, 2.771, 3.277], [10.174, 3.853, 4.472], [10.029, 10.211, 5.316], [7.267, 6.262, 8.329], [8.442, 6.696, 11.126], [2.703, 5.314, 7.17], [10.096, 1.602, 6.6], [9.637, 7.949, 7.222], [0.464, 1.312, 0.876], [3.04, 11.145, 0.544], [5.116, 9.229, 4.53], [6.606, 3.476, 9.429], [2.358, 6.793, 9.9], [4.598, 8.751, 10.467], [8.785, 9.509, 0.474], [6.736, 10.533, 9.553], [4.496, 1.567, 9.753], [2.586, 10.232, 3.321], [0.33, 6.256, 5.516], [2.511, 1.488, 4.858], [7.323, 1.206, 7.537], [10.718, 8.124, 10.074], [1.534, 3.487, 2.737], [9.171, 0.377, 2.629], [3.468, 5.474, 1.263], [2.604, 2.33, 7.723]]}}, "structure_relaxed_by_dft": {"cubic_cell_side_angstrom": 11.183, "positions_angstrom": {"O": [[5.952, 10.579, 4.761], [7.92, 10.394, 10.626], [3.854, 6.896, 2.113], [5.572, 8.478, 3.142], [8.146, 1.591, 2.407], [0.962, 7.114, 4.251], [3.469, 10.814, 2.095], [3.21, 3.787, 7.343], [5.945, 1.269, 6.706], [3.778, 7.579, 9.787], [7.421, 6.77, 9.857], [5.909, 6.921, 7.702], [1.573, 9.059, 2.774], [7.0, 4.691, 8.401], [8.105, 5.453, 0.868], [6.905, 3.755, 10.966], [2.491, 5.861, 0.037], [3.837, 6.323, 6.558], [5.035, 3.067, 9.448], [1.788, 0.239, 4.085], [0.836, 0.104, 8.969], [8.123, 8.085, 0.714], [9.262, 11.101, 4.184], [10.73, 0.145, 6.255], [5.731, 0.551, 9.946], [6.3, 6.374, 2.068], [0.04, 3.884, 3.238], [4.871, 4.868, 0.773], [6.034, 5.813, 5.375], [9.972, 6.764, 10.569], [6.475, 2.018, 4.29], [10.308, 9.346, 11.089], [10.577, 0.882, 1.988], [10.631, 2.755, 5.605], [10.26, 5.343, 5.112], [4.078, 1.185, 4.893], [1.128, 7.828, 10.031], [10.369, 1.907, 8.195], [10.092, 8.572, 8.652], [8.504, 1.498, 6.479], [1.411, 2.593, 8.841], [7.425, 10.875, 8.131], [0.002, 9.339, 4.586], [1.996, 1.661, 6.386], [1.505, 5.341, 6.096], [10.478, 7.961, 2.526], [9.171, 9.16, 6.199], [3.543, 9.515, 4.395], [3.574, 9.942, 10.819], [8.673, 3.543, 4.049], [1.344, 2.529, 1.454], [6.641, 3.78, 2.383], [3.639, 1.367, 11.129], [3.607, 1.281, 8.435], [1.441, 0.066, 0.59], [5.257, 8.207, 5.78], [10.985, 7.303, 6.621], [10.999, 1.789, 10.605], [2.53, 4.673, 2.303], [2.198, 5.89, 8.582], [7.431, 2.245, 8.763], [8.502, 6.831, 7.437], [5.317, 8.291, 0.706], [2.25, 2.8, 4.002], [8.686, 10.265, 1.876], [5.807, 9.217, 9.512]], "P": [[0.354, 8.327, 3.448], [5.325, 6.714, 6.27], [5.3, 7.468, 2.014], [0.344, 1.461, 9.157]], "Si": [[5.64, 0.972, 5.147], [6.572, 4.764, 1.099], [7.474, 2.775, 3.283], [10.176, 3.859, 4.481], [10.027, 10.223, 5.308], [7.272, 6.278, 8.341], [8.445, 6.702, 11.137], [2.708, 5.315, 7.17], [10.108, 1.597, 6.601], [9.643, 7.971, 7.23], [0.462, 1.312, 0.874], [3.048, 11.157, 0.548], [5.112, 9.222, 4.536], [6.617, 3.485, 9.432], [2.362, 6.793, 9.906], [4.605, 8.761, 10.472], [8.794, 9.516, 0.483], [6.746, 10.54, 9.56], [4.505, 1.573, 9.76], [2.579, 10.231, 3.324], [0.325, 6.268, 5.52], [2.507, 1.482, 4.863], [7.33, 1.206, 7.539], [10.727, 8.137, 10.085], [1.528, 3.489, 2.74], [9.173, 0.386, 2.63], [3.463, 5.474, 1.27], [2.605, 2.327, 7.728]]}}, "run_times": ["melt and quench on the learned potential PET-MAD-S 1.6 (with VASP's single points, to correct its pressure), 2 runs (98 atoms): 5,123 to 5,296 s each on 4 vCPUs (AMD EPYC).", "r²SCAN+rVV10 relaxation in VASP, 6 runs (98 to 102 atoms): 231 to 1,006 s each on 16 vCPUs (AMD EPYC, Intel Xeon).", "r²SCAN response to a field in VASP, 4 runs (98 to 102 atoms): 665 to 1,546 s each on 16 vCPUs (AMD EPYC, Intel Xeon).", "r²SCAN response to a field in VASP (again, by damped steps, as the Born charges had missed their sum rule), 2 runs (98 to 102 atoms): 1,224 to 2,846 s each on 16 vCPUs (AMD EPYC, Intel Xeon).", "r²SCAN+rVV10 force constants in VASP, 4 runs (98 to 102 atoms): 403 to 858 s each on 16 vCPUs (AMD EPYC, Intel Xeon).", "r²SCAN+rVV10 elastic constants in VASP, 6 runs (98 to 102 atoms): 728 to 1,436 s each on 16 vCPUs (AMD EPYC, Intel Xeon).", "HSE06 levels in VASP, 4 runs (98 to 102 atoms): 125 to 171 s each on 16 vCPUs (AMD EPYC, Intel Xeon).", "r²SCAN optical spectrum in VASP, 4 runs (98 to 102 atoms): 381 to 840 s each on 16 vCPUs (AMD EPYC).", "melt and quench on the learned potential PET-MAD-S 1.6, 4 runs (98 to 102 atoms): 2,750 to 7,714 s each on 4 vCPUs (AMD EPYC, Intel Xeon)."]}